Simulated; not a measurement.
{"series": "dissociative adsorption, as the site changes (reaction: Ga(CH₃)₃(g) → Ga(CH₃)₂* + CH₃*; crystal: InN; face: (10-10); cover of the other sites: none)", "what_changes": "the site", "about": "These values are gathered from the members' own records, and the series may have further members that aren't given here. A pair of members is compared in the methods that have both. The methods disagree on it if two put it in opposite orders, each by more than any stated margin, and it's otherwise too close to tell if one is within that margin. Signs are counted likewise. A percentage is null where the mean size is within the margin. Agreement between methods doesn't show that they're right.", "quantities": [{"quantity": "the barrier from the lowest earlier minimum on the surface to the saddle, in eV", "methods_and_checks": ["Plane-wave PAW DFT on slabs in the DFT code, with no zero-point terms. A learned potential proposed the structures, r²SCAN+rVV10 converged them, and any other method is a single point on those. This sort of step missed our check against measurements. Against 3 measured activation energies of hydrides' and HCl's sticking on Si(001) and Ge(001), with zero-point terms added and the lowest of our mechanisms for each, r²SCAN+rVV10 was off by 0.33 eV on average (98% of their mean size), and too low in each. On the same structures the error was 0.26 eV (77%) in HSE06-D3(BJ), 0.21 eV (62%) in rev-vdW-DF2, 0.19 eV (57%) in RPBE. An apparent activation energy of sticking is only a rough measure of the saddle's energy from the gas. RPBE has no dispersion term, so can put a state that dispersion binds, as it does a large adsorbed molecule, far too high. The methods' agreement is therefore also counted without it."], "members": [{"member": "at two bonded surface atoms (bare In and bare N)", "r²SCAN+rVV10": 0.07, "HSE06-D3(BJ)": 0.06, "rev-vdW-DF2": 0.07, "RPBE": 0.06}, {"member": "at two top atoms that face each other across a trough (bare In and bare N)", "r²SCAN+rVV10": 0.02, "HSE06-D3(BJ)": 0.04, "rev-vdW-DF2": 0.02, "RPBE": 0.02}], "agreement": {"margin": 0.03, "all methods but RPBE": {"on_each_member's_sign": {"agree": 1, "disagree": 0, "too_close_to_tell": 1}, "on_each_pair's_order": {"agree": 0, "disagree": 0, "too_close_to_tell": 1}}, "all methods": {"on_each_member's_sign": {"agree": 1, "disagree": 0, "too_close_to_tell": 1}, "on_each_pair's_order": {"agree": 0, "disagree": 0, "too_close_to_tell": 1}}, "HSE06-D3(BJ) against r²SCAN+rVV10": {"on_each_member's_sign": {"agree": 1, "disagree": 0, "too_close_to_tell": 1}, "on_each_pair's_order": {"agree": 0, "disagree": 0, "too_close_to_tell": 1}, "mean_difference": 0.005, "mean_absolute_difference_as_percent_of_the_mean_size": 33.3, "mean_absolute_difference_in_changes_between_members_as_percent_of_their_mean_size": 60.0}, "rev-vdW-DF2 against r²SCAN+rVV10": {"on_each_member's_sign": {"agree": 1, "disagree": 0, "too_close_to_tell": 1}, "on_each_pair's_order": {"agree": 1, "disagree": 0}, "mean_difference": 0.0, "mean_absolute_difference_as_percent_of_the_mean_size": 0.0, "mean_absolute_difference_in_changes_between_members_as_percent_of_their_mean_size": 0.0}, "RPBE against r²SCAN+rVV10": {"on_each_member's_sign": {"agree": 1, "disagree": 0, "too_close_to_tell": 1}, "on_each_pair's_order": {"agree": 1, "disagree": 0}, "mean_difference": -0.005, "mean_absolute_difference_as_percent_of_the_mean_size": 11.1, "mean_absolute_difference_in_changes_between_members_as_percent_of_their_mean_size": 20.0}}}, {"quantity": "the largest rise on the whole way from the reactants to the products, any desorption included, in eV", "methods_and_checks": ["Plane-wave PAW DFT on slabs in the DFT code, with no zero-point terms. A learned potential proposed the structures, r²SCAN+rVV10 converged them, and any other method is a single point on those. This sort of step missed our check against measurements. Against 3 measured activation energies of hydrides' and HCl's sticking on Si(001) and Ge(001), with zero-point terms added and the lowest of our mechanisms for each, r²SCAN+rVV10 was off by 0.33 eV on average (98% of their mean size), and too low in each. On the same structures the error was 0.26 eV (77%) in HSE06-D3(BJ), 0.21 eV (62%) in rev-vdW-DF2, 0.19 eV (57%) in RPBE. An apparent activation energy of sticking is only a rough measure of the saddle's energy from the gas. RPBE has no dispersion term, so can put a state that dispersion binds, as it does a large adsorbed molecule, far too high. The methods' agreement is therefore also counted without it."], "members": [{"member": "at two bonded surface atoms (bare In and bare N)", "r²SCAN+rVV10": 0.07, "HSE06-D3(BJ)": 0.06, "rev-vdW-DF2": 0.07, "RPBE": 0.06}, {"member": "at two top atoms that face each other across a trough (bare In and bare N)", "r²SCAN+rVV10": 0.02, "HSE06-D3(BJ)": 0.04, "rev-vdW-DF2": 0.02, "RPBE": 0.02}], "agreement": {"margin": 0.03, "all methods but RPBE": {"on_each_member's_sign": {"agree": 1, "disagree": 0, "too_close_to_tell": 1}, "on_each_pair's_order": {"agree": 0, "disagree": 0, "too_close_to_tell": 1}}, "all methods": {"on_each_member's_sign": {"agree": 1, "disagree": 0, "too_close_to_tell": 1}, "on_each_pair's_order": {"agree": 0, "disagree": 0, "too_close_to_tell": 1}}, "HSE06-D3(BJ) against r²SCAN+rVV10": {"on_each_member's_sign": {"agree": 1, "disagree": 0, "too_close_to_tell": 1}, "on_each_pair's_order": {"agree": 0, "disagree": 0, "too_close_to_tell": 1}, "mean_difference": 0.005, "mean_absolute_difference_as_percent_of_the_mean_size": 33.3, "mean_absolute_difference_in_changes_between_members_as_percent_of_their_mean_size": 60.0}, "rev-vdW-DF2 against r²SCAN+rVV10": {"on_each_member's_sign": {"agree": 1, "disagree": 0, "too_close_to_tell": 1}, "on_each_pair's_order": {"agree": 1, "disagree": 0}, "mean_difference": 0.0, "mean_absolute_difference_as_percent_of_the_mean_size": 0.0, "mean_absolute_difference_in_changes_between_members_as_percent_of_their_mean_size": 0.0}, "RPBE against r²SCAN+rVV10": {"on_each_member's_sign": {"agree": 1, "disagree": 0, "too_close_to_tell": 1}, "on_each_pair's_order": {"agree": 1, "disagree": 0}, "mean_difference": -0.005, "mean_absolute_difference_as_percent_of_the_mean_size": 11.1, "mean_absolute_difference_in_changes_between_members_as_percent_of_their_mean_size": 20.0}}}, {"quantity": "the saddle's energy from the gas, in eV", "methods_and_checks": ["Plane-wave PAW DFT on slabs in the DFT code, with no zero-point terms. A learned potential proposed the structures, r²SCAN+rVV10 converged them, and any other method is a single point on those. This sort of step missed our check against measurements. Against 3 measured activation energies of hydrides' and HCl's sticking on Si(001) and Ge(001), with zero-point terms added and the lowest of our mechanisms for each, r²SCAN+rVV10 was off by 0.33 eV on average (98% of their mean size), and too low in each. On the same structures the error was 0.26 eV (77%) in HSE06-D3(BJ), 0.21 eV (62%) in rev-vdW-DF2, 0.19 eV (57%) in RPBE. An apparent activation energy of sticking is only a rough measure of the saddle's energy from the gas. RPBE has no dispersion term, so can put a state that dispersion binds, as it does a large adsorbed molecule, far too high. The methods' agreement is therefore also counted without it."], "members": [{"member": "at two bonded surface atoms (bare In and bare N)", "r²SCAN+rVV10": -1.86, "HSE06-D3(BJ)": -1.97, "rev-vdW-DF2": -1.45, "RPBE": -0.37}, {"member": "at two top atoms that face each other across a trough (bare In and bare N)", "r²SCAN+rVV10": -1.92, "HSE06-D3(BJ)": -1.99, "rev-vdW-DF2": -1.51, "RPBE": -0.38}], "agreement": {"margin": 0.03, "all methods but RPBE": {"on_each_member's_sign": {"agree": 2, "disagree": 0}, "on_each_pair's_order": {"agree": 0, "disagree": 0, "too_close_to_tell": 1}}, "all methods": {"on_each_member's_sign": {"agree": 2, "disagree": 0}, "on_each_pair's_order": {"agree": 0, "disagree": 0, "too_close_to_tell": 1}}, "HSE06-D3(BJ) against r²SCAN+rVV10": {"on_each_member's_sign": {"agree": 2, "disagree": 0}, "on_each_pair's_order": {"agree": 0, "disagree": 0, "too_close_to_tell": 1}, "mean_difference": -0.09, "mean_absolute_difference_as_percent_of_the_mean_size": 4.8, "mean_absolute_difference_in_changes_between_members_as_percent_of_their_mean_size": 66.7}, "rev-vdW-DF2 against r²SCAN+rVV10": {"on_each_member's_sign": {"agree": 2, "disagree": 0}, "on_each_pair's_order": {"agree": 1, "disagree": 0}, "mean_difference": 0.41, "mean_absolute_difference_as_percent_of_the_mean_size": 21.7, "mean_absolute_difference_in_changes_between_members_as_percent_of_their_mean_size": 0.0}, "RPBE against r²SCAN+rVV10": {"on_each_member's_sign": {"agree": 2, "disagree": 0}, "on_each_pair's_order": {"agree": 0, "disagree": 0, "too_close_to_tell": 1}, "mean_difference": 1.52, "mean_absolute_difference_as_percent_of_the_mean_size": 80.2, "mean_absolute_difference_in_changes_between_members_as_percent_of_their_mean_size": 83.3}}}, {"quantity": "the adsorption energy, in eV", "methods_and_checks": ["Plane-wave PAW DFT on slabs in the DFT code, with no zero-point terms. A learned potential proposed the structures, r²SCAN+rVV10 converged them, and any other method is a single point on those. This sort of step missed our check against measurements. Against 3 measured activation energies of hydrides' and HCl's sticking on Si(001) and Ge(001), with zero-point terms added and the lowest of our mechanisms for each, r²SCAN+rVV10 was off by 0.33 eV on average (98% of their mean size), and too low in each. On the same structures the error was 0.26 eV (77%) in HSE06-D3(BJ), 0.21 eV (62%) in rev-vdW-DF2, 0.19 eV (57%) in RPBE. An apparent activation energy of sticking is only a rough measure of the saddle's energy from the gas. RPBE has no dispersion term, so can put a state that dispersion binds, as it does a large adsorbed molecule, far too high. The methods' agreement is therefore also counted without it."], "members": [{"member": "at two bonded surface atoms (bare In and bare N)", "r²SCAN+rVV10": -1.93, "HSE06-D3(BJ)": -2.03, "rev-vdW-DF2": -1.52, "RPBE": -0.43}, {"member": "at two top atoms that face each other across a trough (bare In and bare N)", "r²SCAN+rVV10": -1.94, "HSE06-D3(BJ)": -2.03, "rev-vdW-DF2": -1.54, "RPBE": -0.4}], "agreement": {"margin": 0.03, "all methods but RPBE": {"on_each_member's_sign": {"agree": 2, "disagree": 0}, "on_each_pair's_order": {"agree": 0, "disagree": 0, "too_close_to_tell": 1}}, "all methods": {"on_each_member's_sign": {"agree": 2, "disagree": 0}, "on_each_pair's_order": {"agree": 0, "disagree": 0, "too_close_to_tell": 1}}, "HSE06-D3(BJ) against r²SCAN+rVV10": {"on_each_member's_sign": {"agree": 2, "disagree": 0}, "on_each_pair's_order": {"agree": 0, "disagree": 0, "too_close_to_tell": 1}, "mean_difference": -0.095, "mean_absolute_difference_as_percent_of_the_mean_size": 4.9, "mean_absolute_difference_in_changes_between_members_as_percent_of_their_mean_size": null}, "rev-vdW-DF2 against r²SCAN+rVV10": {"on_each_member's_sign": {"agree": 2, "disagree": 0}, "on_each_pair's_order": {"agree": 0, "disagree": 0, "too_close_to_tell": 1}, "mean_difference": 0.405, "mean_absolute_difference_as_percent_of_the_mean_size": 20.9, "mean_absolute_difference_in_changes_between_members_as_percent_of_their_mean_size": null}, "RPBE against r²SCAN+rVV10": {"on_each_member's_sign": {"agree": 2, "disagree": 0}, "on_each_pair's_order": {"agree": 0, "disagree": 0, "too_close_to_tell": 1}, "mean_difference": 1.52, "mean_absolute_difference_as_percent_of_the_mean_size": 78.6, "mean_absolute_difference_in_changes_between_members_as_percent_of_their_mean_size": null}}}, {"quantity": "the reaction energy, in eV", "methods_and_checks": ["Plane-wave PAW DFT on slabs in the DFT code, with no zero-point terms. A learned potential proposed the structures, r²SCAN+rVV10 converged them, and any other method is a single point on those. This sort of step missed our check against measurements. Against 3 measured activation energies of hydrides' and HCl's sticking on Si(001) and Ge(001), with zero-point terms added and the lowest of our mechanisms for each, r²SCAN+rVV10 was off by 0.33 eV on average (98% of their mean size), and too low in each. On the same structures the error was 0.26 eV (77%) in HSE06-D3(BJ), 0.21 eV (62%) in rev-vdW-DF2, 0.19 eV (57%) in RPBE. An apparent activation energy of sticking is only a rough measure of the saddle's energy from the gas. RPBE has no dispersion term, so can put a state that dispersion binds, as it does a large adsorbed molecule, far too high. The methods' agreement is therefore also counted without it."], "members": [{"member": "at two bonded surface atoms (bare In and bare N)", "r²SCAN+rVV10": -2.57, "HSE06-D3(BJ)": -2.74, "rev-vdW-DF2": -2.26, "RPBE": -1.3}, {"member": "at two top atoms that face each other across a trough (bare In and bare N)", "r²SCAN+rVV10": -2.13, "HSE06-D3(BJ)": -2.24, "rev-vdW-DF2": -1.82, "RPBE": -0.82}], "agreement": {"margin": 0.03, "all methods but RPBE": {"on_each_member's_sign": {"agree": 2, "disagree": 0}, "on_each_pair's_order": {"agree": 1, "disagree": 0}}, "all methods": {"on_each_member's_sign": {"agree": 2, "disagree": 0}, "on_each_pair's_order": {"agree": 1, "disagree": 0}}, "HSE06-D3(BJ) against r²SCAN+rVV10": {"on_each_member's_sign": {"agree": 2, "disagree": 0}, "on_each_pair's_order": {"agree": 1, "disagree": 0}, "mean_difference": -0.14, "mean_absolute_difference_as_percent_of_the_mean_size": 6.0, "mean_absolute_difference_in_changes_between_members_as_percent_of_their_mean_size": 13.6}, "rev-vdW-DF2 against r²SCAN+rVV10": {"on_each_member's_sign": {"agree": 2, "disagree": 0}, "on_each_pair's_order": {"agree": 1, "disagree": 0}, "mean_difference": 0.31, "mean_absolute_difference_as_percent_of_the_mean_size": 13.2, "mean_absolute_difference_in_changes_between_members_as_percent_of_their_mean_size": 0.0}, "RPBE against r²SCAN+rVV10": {"on_each_member's_sign": {"agree": 2, "disagree": 0}, "on_each_pair's_order": {"agree": 1, "disagree": 0}, "mean_difference": 1.29, "mean_absolute_difference_as_percent_of_the_mean_size": 54.9, "mean_absolute_difference_in_changes_between_members_as_percent_of_their_mean_size": 9.1}}}]}